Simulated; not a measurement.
{"what": "The least recoil energy that knocks NH off a surface, as in sputtering and in the ion step of plasma atomic layer etching", "surface": "a rearranged form of amorphous Si₃N₄ with NH₂ and NH", "kick": "It's given to the group NH, led by its N, along the outward normal. All its atoms get the same velocity, whereas a real collision usually hits one. Of a recoil of the N alone, only 93% would be the motion of the group as a whole, so its threshold could be quite different.", "series": "Other records change the material, its ending, the modifier, its coverage, the kicked atoms or the angle.", "method": "Born–Oppenheimer molecular dynamics in plane-wave PAW DFT, with r²SCAN in VASP, a cutoff of 400 eV and no dipole correction. It has Γ alone, Gaussian smearing of 0.08 eV, whose free energy it follows, and the PAW files H, N and Si.", "search": "The kicked atoms are given one common velocity, and the rest start still, at 0 K. Velocity Verlet moves them on VASP's forces, with no thermostat and a time step that keeps each move under about 0.1 Å. As bonds stretch, the electrons are solved again from spin-polarised starts, and a lower state is taken. A trial near the threshold then goes back to about where that state became the lower. The energy that it still gains is added to the outward motion of the kicked atoms and their ligands. A trial ends once the leading atom has turned back, or has come clear, with whatever it carries, by 2.5 Å more than the covalent radii's sum and at least 4 Å, or by 0.8 Å less once it's over the whole slab and pulled by under 0.2 eV/Å. One that does neither in 1.6 ps or 700 steps, or that nears the slab's next image, counts as not leaving. One that is clear counts as leaving if it has energy to spare. That is its kinetic energy along the normal, less the binding that remains and the numerical drift of the total energy, of which a hot molecule, or one with atoms that weren't kicked, is charged only its rise's share. The binding comes from the slab and the fragment calculated apart, each neutral and as it stands. Kicks are tried until one that takes it off and one that doesn't lie within 6%. That assumes that a stronger kick never does less, which can fail where the atom runs into others or can take them with it. Where that seemed likely, a weaker kick was tried too.", "limits": "This is one site and one direction, and counts only the first flight. What leaves is taken to be neutral, and the electrons stay in their lowest state that was found. Their total spin is free to change, which a real flight may be too quick for, and would then cost more. There are no vibrations, which would spread the threshold, and no spin–orbit coupling, which would lower it for a heavy open-shell atom. It isn't the ion energy at which sputtering begins, since an ion passes on only part of its energy, and that has to be turned outwards.", "check_against_measurements": "Three thresholds in r²SCAN were checked against electron-beam damage. A threshold's largest part is the energy to free an atom, which was checked by 24 elements' cohesive energies, without zero-point or spin–orbit terms. In r²SCAN those are a mean of 0.36 eV (6%) off, and the differences between elements 0.51 eV (25%), of which 94% have the right sign. The three thresholds meet the marks that were set beforehand, and those differences miss theirs, of 20%. Neither check has a surface of this sort, so it's unchecked.", "slab": "H₂₈N₄₆Si₃₁, over 116 Å². The slab was cut from a glass that learned NEP potentials quenched from the melt, and that r²SCAN+rVV10 relaxed to zero stress. Its lower part is held, and the cut bonds there are capped with H. The learned PET-MAD-S 1.6 annealed both the glass and the slab's top, and r²SCAN+rVV10 then chose among several forms. This is one patch of 1.2 nm² of one glass, whose sites differ from each other and from other patches'. Its top has tetrahedra that share an edge, which may be unusually reactive. All that, and any count in its name, describes the surface as it was first made. A further search with nothing added, on learned potentials and then in DFT, found a rearranged form, which is the start here. Its energy against the first, in eV a cell, is -0.89 in r²SCAN+rVV10, -1.07 in RPBE and -0.80 in rev-vdW-DF2. Back bonds broken: 3 Si–N. New ones: 2 Si–N. It has 2 more NH and 1 fewer NH₂. Pairs of tetrahedra that share an edge, which may be unusually reactive: 6, against 5 at first. A real surface needn't have this form. Its lattice is r²SCAN+rVV10's, from our DFT code. Its free atoms were relaxed in r²SCAN in VASP, to a largest force of 0.04 eV/Å.", "threshold_in_r²SCAN": {"eV": 10.3, "between_eV": [9.981, 10.53], "found": "as the middle of those two kicks, to within 2.7%", "the_N_leaves_just_above_it_as": "NH", "ratio_to_the_frozen_removal_energy": 1.4}, "the_kicked_atoms": {"about": "In r²SCAN, before the kick. Bonds are judged by distance, up to 1.25 times the covalent radii's sum, but none is counted between a compound's cations, and only one for an H on a non-metal. Bader's charges scatter by about 0.1 e between like atoms.", "kicked_mass_Da": 15.0, "depth_of_the_N_under_the_highest_atom_Å": 2.12, "bonds_to_the_rest_Å": {"N–Si": [1.74, 1.76]}, "bonds_within_the_group_Å": {"N–H": [1.01]}, "Bader_charges_e": {"the_kicked_N": -1.97, "the_whole_group": -1.51, "mean_of_the_atoms_that_hold_it": {"Si": 3.06}}, "the_slab's_gap_on_these_k_points_eV": 4.21}, "frozen_removal_energy": {"about": "The energy to take the kicked atoms far away with every atom frozen, theirs and the slab's, as single points on the r²SCAN structure. The slab and the free atoms are each neutral, and each the lowest that a few starting spins led to. The other methods start from r²SCAN's electronic states, and only rVV10 has long-range dispersion. Nothing relaxes, so it's more than a desorption energy.", "eV": {"r²SCAN": 7.3, "r²SCAN+rVV10": 7.4, "PBEsol": 7.64, "RPBE": 6.73, "HSE06": 7.33}, "the_methods": "agree that it costs energy", "spread_eV": 0.91, "spread_%_of_r²SCAN's": 12.4, "moments_in_r²SCAN_μB": {"free NH": 2, "the slab that is left": 0.0}}, "trials_in_r²SCAN": [{"kick_eV": 9.981, "outcome": "the N turned back", "after_fs": 94, "steps_calculated": 75, "highest_rise_of_the_group's_centre_Å": 3.17, "gained_by_changes_of_spin_state_eV": 0.02, "drift_of_the_total_energy_%_of_the_kick": 0.9}, {"kick_eV": 10.53, "outcome": "NH leaves", "after_fs": 91, "steps_calculated": 75, "highest_rise_of_the_group's_centre_Å": 4.63, "kinetic_energy_along_the_normal_eV": 0.82, "binding_that_remains_eV": 0.06, "spare_eV": 0.7, "gained_by_changes_of_spin_state_eV": 0.02, "drift_of_the_total_energy_%_of_the_kick": 0.8}], "the_slowest_flight_that_left": {"about": "In r²SCAN, after the kick of 10.53 eV. The rise, the kinetic energy and the pull are along the normal, for the centre of mass of the kicked atoms with any ligands that hung on them, less any that have broken away. Their moment is that within the PAW spheres, which hold only part of it.", "columns": ["fs", "rise_Å", "kinetic_energy_eV", "the_cell's_potential_energy_eV", "pull_back_eV_per_Å", "moment_μB"], "rows": [[4.76, 0.54, 8.75, 1.75, 5.27, 0.0], [10.19, 1.06, 5.8, 4.3, 5.59, 0.0], [16.77, 1.56, 3.6, 6.04, 3.38, 0.48], [24.98, 2.06, 2.38, 6.99, 1.46, 0.93], [33.95, 2.52, 1.78, 7.35, 1.14, 1.05], [44.98, 3.01, 1.32, 7.85, 0.72, 1.14], [57.8, 3.5, 1.05, 8.26, 0.4, 1.2], [72.8, 4.03, 0.91, 8.45, 0.2, 1.24], [87.8, 4.53, 0.83, 8.44, 0.14, 1.24]], "hardest_pull_eV_per_Å": 5.78, "at_a_rise_of_Å": 0.8, "as_NH_comes_clear": {"angle_from_the_normal_deg": 32, "kinetic_energy_of_its_sideways_motion_eV": 0.32, "kinetic_energy_of_its_rotation_and_vibration_eV": 0.05, "kinetic_energy_of_the_slab_eV": 1.0, "largest_move_of_an_atom_of_the_slab_Å": 1.44}}, "tests_of_the_method": {"The frozen removal energy in r²SCAN on a shifted 2×2 mesh": {"eV": 7.31, "difference_eV": 0.01, "difference_%": 0.1}}, "structure": {"about": "In Å, with atoms counted from 0.", "cell": [[10.728, 0.0, 0.0], [0.593, 10.854, 0.0], [0.0, 0.0, 24.2]], "symbols": ["Si", "N", "Si", "N", "N", "N", "N", "Si", "N", "Si", "Si", "N", "N", "Si", "N", "Si", "N", "Si", "Si", "Si", "N", "N", "Si", "N", "N", "N", "H", "H", "H", "H", "H", "H", "H", "H", "H", "H", "H", "H", "H", "N", "Si", "Si", "N", "Si", "N", "Si", "N", "N", "Si", "N", "N", "N", "Si", "Si", "Si", "N", "Si", "Si", "N", "N", "Si", "Si", "N", "N", "N", "Si", "Si", "Si", "Si", "Si", "Si", "N", "N", "Si", "Si", "H", "N", "N", "H", "N", "N", "N", "H", "N", "N", "H", "H", "N", "N", "N", "N", "H", "H", "H", "N", "H", "N", "H", "H", "N", "H", "H", "H", "N", "H"], "positions": [[1.007, 4.578, 2.898], [3.734, 6.919, 3.282], [5.192, 1.868, 3.478], [8.811, 6.255, 3.483], [3.711, 2.662, 3.536], [5.474, 0.144, 3.553], [0.959, 6.191, 3.706], [7.428, 7.49, 3.714], [8.138, 0.096, 3.828], [2.231, 7.385, 3.867], [4.791, 5.75, 3.882], [10.335, 8.554, 4.019], [1.193, 3.546, 4.276], [10.277, 6.88, 4.401], [3.258, 10.443, 4.433], [10.619, 2.415, 4.501], [6.178, 6.616, 4.522], [6.696, 0.455, 4.708], [2.89, 3.427, 4.774], [9.291, 9.658, 4.783], [6.376, 2.136, 4.84], [7.897, 8.588, 4.904], [8.696, 4.95, 4.914], [9.094, 3.269, 4.985], [3.942, 4.813, 5.137], [2.371, 7.853, 5.543], [3.997, 7.335, 2.398], [3.483, 2.948, 2.589], [6.258, 10.457, 2.727], [11.187, 8.916, 3.608], [8.732, 0.884, 3.606], [2.967, 10.382, 3.474], [10.494, 4.26, 2.169], [2.188, 4.547, 2.0], [5.754, 2.33, 2.18], [6.981, 8.052, 2.418], [1.956, 8.568, 3.009], [5.228, 4.858, 2.786], [10.335, 1.802, 3.178], [0.493, 1.092, 5.571], [2.215, 0.778, 5.622], [3.504, 9.251, 5.629], [9.788, 5.966, 5.792], [7.538, 2.982, 5.803], [7.297, 4.707, 5.953], [6.706, 8.972, 6.103], [5.033, 8.66, 6.019], [3.032, 2.253, 6.01], [6.467, 6.21, 6.227], [9.614, 10.423, 6.39], [7.033, 10.669, 6.314], [3.309, 10.511, 6.818], [3.977, 5.043, 6.846], [10.539, 0.147, 6.947], [1.996, 7.008, 7.103], [7.084, 7.634, 7.166], [8.36, 11.202, 7.302], [9.997, 5.686, 7.455], [8.069, 2.096, 7.212], [0.952, 9.577, 7.723], [3.589, 2.42, 7.655], [4.739, 7.926, 7.623], [10.52, 4.056, 7.784], [4.656, 3.706, 7.611], [3.071, 7.946, 8.132], [10.754, 8.4, 8.557], [4.19, 10.63, 8.31], [9.486, 2.667, 8.188], [7.717, -1.335, 9.956], [1.424, 4.214, 8.401], [7.937, 7.424, 8.644], [5.138, 9.246, 8.684], [7.38, 0.048, 8.976], [2.162, 9.263, 8.918], [1.245, 1.349, 9.322], [5.237, 3.879, 8.422], [10.523, 1.275, 8.295], [8.652, 5.896, 8.523], [8.399, 5.063, 9.06], [2.264, -0.091, 9.405], [11.138, 6.932, 7.779], [8.765, 3.161, 9.679], [8.965, -0.053, 11.469], [2.185, 2.669, 8.627], [11.74, 8.589, 9.983], [2.107, 4.817, 10.577], [6.824, 0.809, 9.362], [0.769, 1.661, 10.942], [8.26, -0.784, 11.457], [9.155, 8.61, 8.78], [1.252, 4.8, 10.027], [11.935, 7.863, 10.658], [9.42, 3.526, 10.366], [8.413, -1.447, 12.205], [7.253, 8.12, 10.086], [6.306, 8.076, 10.435], [4.532, 1.17, 8.319], [5.309, 1.018, 7.668], [8.157, 2.487, 10.132], [2.352, 5.285, 7.315], [5.505, -1.333, 8.851], [1.341, 1.183, 11.629], [0.687, 2.643, 11.193], [5.06, 6.26, 7.248], [0.783, 5.695, 10.124]], "held_atoms": [0, 1, 2, 3, 4, 5, 6, 7, 8, 9, 10, 11, 12, 13, 14, 15, 16, 17, 18, 19, 20, 21, 22, 23, 24, 25, 26, 27, 28, 29, 30, 31, 32, 33, 34, 35, 36, 37, 38], "kicked_atoms": [94, 95], "direction_of_the_kick": [0, 0, 1], "moves_of_over_0.2_Å_by_the_end_of_the_trial_at_10.53_eV": {"N 59": [-0.24, -0.06, 0.24], "Si 65": [-0.16, -0.12, 0.38], "Si 68": [0.36, 0.41, 0.37], "Si 70": [-0.14, -0.2, 0.17], "N 77": [-0.13, -0.18, -0.1], "N 80": [-0.13, 0.01, 0.16], "H 82": [0.91, 0.63, -0.45], "N 84": [-0.01, 0.01, 0.23], "N 88": [0.8, 0.8, -0.15], "N 89": [-0.17, -0.25, 0.73], "H 91": [0.05, 0.15, 0.33], "H 93": [0.82, 1.17, 0.06], "N 94": [1.12, 1.04, 4.66], "H 95": [1.27, 0.42, 4.22], "H 100": [-0.03, -0.12, 0.18]}}, "run_times": ["r²SCAN relaxation in VASP (105 atoms): 260 s on 32 vCPUs (AMD EPYC).", "single point in VASP (r²SCAN), 5 runs (103 to 105 atoms): 41 to 300 s each on 32 vCPUs (AMD EPYC).", "single points of a free atom or molecule in VASP, in several spin states (r²SCAN), 2 runs (2 atoms): 33 to 70 s each on 16 vCPUs (AMD EPYC).", "a leg of a r²SCAN trajectory in VASP, 2 runs (105 atoms): 2,521 to 2,539 s each on 32 vCPUs (AMD EPYC).", "single points in VASP (r²SCAN, r²SCAN+rVV10, PBEsol, RPBE), 2 runs (103 to 105 atoms): 68 to 89 s each on 32 vCPUs (AMD EPYC, Intel Xeon).", "single points of a free atom or molecule in VASP, in several spin states (r²SCAN, r²SCAN+rVV10, PBEsol, RPBE) (2 atoms): 93 s on 16 vCPUs (Intel Xeon).", "r²SCAN single point in VASP, with Bader's charges by critic2 (105 atoms): 101 s on 32 vCPUs (AMD EPYC).", "single points in VASP (r²SCAN, HSE06), 2 runs (103 to 105 atoms): 227 to 531 s each on 32 vCPUs (AMD EPYC).", "single points of a free atom or molecule in VASP, in several spin states (r²SCAN, HSE06) (2 atoms): 91 s on 16 vCPUs (AMD EPYC)."]}